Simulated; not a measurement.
{"material": "amorphous SiO₂/largely crystalline HfO₂ with an oxide layer of 50% Ge and 50% Y", "family": "dipole layers between amorphous silica and largely crystalline hafnia", "design": {"dopant": "Y", "codopant": "Ge", "share": 50}, "added_cations_1e14_per_cm2": {"Ge": 3.63, "Y": 3.63}, "method": "Learned potentials made this structure. NEP89 quenched the two films, and PET-MAD relaxed them, and then, with every mass set to 25 u, melted the middle of the stack at 5000 K, held it at 3200 K for 4.5 ps, cooled it to 1400 K in 9 ps and then to 100 K, and relaxed it. r²SCAN at 500 eV (PAW, Γ point, dipole correction) then relaxed it for up to 12 steps, towards 0.12 eV/Å. Atoms tagged 0 stayed where the potentials put them, and those tagged 2 moved as one body. The undoped stacks' and crystalline oxides' values were calculated beforehand in the DFT code, with the same PAW files. A threshold shift is the vacuum step of a blank, which is the same stack with a layer of HfO₂, less this stack's.", "check_against_measurements": "This method missed its check: for six elements, differences between mean shifts were 0.32 V off, where 0.25 was allowed and predicting no change gives 0.44. That supports a large change's direction, and not its size. The other quantities are unchecked. No measured shift was compared for Ge. Measured with Y alone, in other stacks: −0.14 V for 0.1 nm of its oxide, and −0.22 V for 0.7 nm (Zheng et al., IEEE Transactions on Electron Devices, 2022).", "limits": "There is no silicon channel, gate metal or fixed charge, and the layer was put at the interface by hand. The potentials have no explicit long-range electrostatics. PET-MAD's energies favour large dipoles more than r²SCAN's do, so it probably exaggerates differences between layers. The slab's free faces can set its gap. The melt's height is fixed by an assumed volume for each oxide, which the added thickness mostly repeats.", "note": "This is one small glass. Its step scatters from glass to glass by 0.6 to 1.2 V, depending on the layer, so only the mean of many is a prediction. A state's shares are as the DFT code divides it among the atoms, and another division would give other shares.", "zero_of_the_shifts": "The blank only adds HfO₂ to HfO₂, which should shift nothing, yet its vacuum step lies 0.26 ± 0.05 V from that of the stack with no layer, for an unknown cause. So the zero of these shifts is unsure by about that much, and those from the blank were mostly more negative than the measured ones. This layer's mean shift is negative from the blank and positive from the stack with no layer, so the calculation doesn't show which way it moves a threshold.", "threshold_shift_of_all_cells_V": {"mean": -0.162, "standard_error": 0.073, "cells": 127, "mean_from_the_stack_with_no_layer": 0.098}, "r2SCAN": {"vacuum_step_hafnia_less_silica_eV": -0.079, "slab_gap_eV": 3.12, "highest_filled_state_shares": {"Si": 0.0, "O": 0.96, "Hf": 0.04, "Y": 0.0, "Ge": 0.0}, "lowest_empty_state_shares": {"Si": 0.02, "O": 0.55, "Hf": 0.19, "Y": 0.03, "Ge": 0.2}, "threshold_shift_V": -1.394, "largest_force_left_eV_per_angstrom": 0.092, "dopants": {"Ge": {"effective_coordination_number": 3.92, "oxygen_bond_angstrom": 1.759, "share_of_its_oxygens_on_Si": 0.14, "share_of_its_oxygens_on_Hf": 0.57}, "Y": {"effective_coordination_number": 5.17, "oxygen_bond_angstrom": 2.254, "share_of_its_oxygens_on_Si": 0.4, "share_of_its_oxygens_on_Hf": 0.6}}, "Si_O_Si_bridges": 40, "oxygens_on_one_Si": 16, "O_O_bonds": 0}, "structure_from_the_learned_potentials": {"cell_angstrom": [10.5, 10.5, 29.0], "elements": "Si Si O O O O O Si O O Si O O O Si O O O Si O O Si Si O O O O Si O O O O Si O Si O Si O Si O O O O O Si O Si Si Si O O Si Si O O O O O O Si O O O O O Si O Si Si O Si O O O O Hf O Hf Hf Hf O O O O O O Hf Hf Hf O O O Hf Hf Hf O O O O O Hf O O O O Hf Hf O O Hf O Hf O O O Hf Hf O O O Hf Hf O O Hf O Hf Hf O Hf O Hf O O O O O O O O O O O O O Y O O O O O O O Ge Ge O Ge O O O Y O O Ge Y Y", "tags": "0001110101000000110010010001101100011110110111111000000001011011000101102221221221121121121221121121222211112222121212121211112221221111111122221111111111111111111111", "positions_angstrom": [[7.484, 8.54, 6.194], [7.099, 0.85, 6.183], [1.597, 6.34, 5.852], [7.122, 10.446, 14.558], [4.311, 6.645, 10.864], [5.785, 1.986, 12.604], [4.735, 9.194, 8.861], [10.006, 0.771, 16.137], [6.748, 2.186, 5.316], [1.097, 0.807, 10.687], [2.865, 2.581, 6.319], [6.34, 3.605, 7.427], [8.898, 7.745, 6.241], [1.711, 3.65, 5.882], [1.023, 4.974, 6.493], [5.766, 0.5, 7.082], [2.505, 7.132, 12.58], [10.277, 2.829, 11.481], [5.43, 6.338, 5.958], [4.28, 2.982, 5.679], [4.834, 4.366, 11.874], [6.027, 9.98, 8.333], [9.657, 0.68, 8.013], [10.217, 5.388, 12.764], [5.428, 6.012, 7.573], [2.886, 7.628, 7.809], [1.308, 4.886, 8.095], [1.241, 4.552, 16.478], [9.874, 5.036, 10.133], [9.919, 5.189, 6.302], [6.769, 0.125, 9.647], [0.879, 8.33, 17.77], [6.574, 5.019, 8.21], [10.076, 2.051, 8.807], [5.82, 3.424, 5.886], [1.69, 3.28, 9.973], [4.507, 2.73, 12.068], [3.294, 2.716, 13.198], [2.746, 7.206, 10.974], [6.456, 7.503, 5.528], [4.003, 2.255, 10.574], [1.581, 6.317, 10.303], [7.07, 8.876, 7.742], [0.326, 8.938, 12.334], [4.902, 5.163, 10.465], [6.375, 5.03, 9.809], [9.663, 4.338, 11.607], [3.379, 3.479, 14.644], [8.161, 10.173, 10.39], [3.097, 2.569, 7.919], [2.08, 8.963, 5.723], [1.762, 10.338, 6.553], [2.645, 7.499, 6.204], [8.332, 1.097, 7.203], [2.472, 10.2, 7.997], [7.482, 9.965, 5.382], [10.321, 6.966, 8.252], [2.678, 8.64, 10.25], [4.007, 6.961, 5.515], [0.519, 5.794, 9.208], [4.464, 0.296, 15.123], [2.395, 1.121, 5.798], [9.298, 10.136, 9.21], [3.872, 4.56, 9.393], [0.201, 0.15, 6.882], [9.241, 6.435, 7.131], [7.943, 5.784, 7.822], [0.535, 2.176, 10.138], [3.154, 8.936, 8.731], [8.804, 1.516, 16.978], [3.183, 3.1, 9.427], [5.884, 4.93, 5.23], [5.566, 4.121, 21.753], [5.569, 7.621, 21.747], [8.094, 0.628, 21.948], [5.682, 7.648, 19.62], [8.091, 7.626, 21.945], [4.31, 0.621, 23.331], [2.005, 0.647, 18.682], [9.56, 4.124, 23.343], [2.84, 7.618, 21.938], [9.979, 1.307, 14.57], [4.533, 5.732, 17.11], [0.319, 0.634, 21.749], [6.488, 5.986, 14.823], [1.604, 3.934, 17.961], [4.311, 4.119, 23.336], [3.099, 5.423, 18.599], [10.475, 8.393, 19.644], [5.6, 2.373, 23.711], [6.348, 3.103, 17.478], [0.316, 4.121, 21.76], [9.56, 7.624, 23.332], [0.503, 7.321, 13.233], [6.292, 4.009, 19.372], [3.16, 2.367, 23.765], [1.352, 2.252, 20.03], [4.672, 8.164, 15.081], [0.352, 9.376, 23.694], [3.822, 7.36, 18.925], [1.728, 9.372, 22.226], [0.318, 7.62, 21.749], [2.844, 0.624, 21.94], [3.161, 9.369, 23.752], [9.075, 7.037, 16.314], [7.529, 0.406, 19.25], [0.43, 3.937, 19.677], [0.84, 0.932, 17.064], [8.41, 5.879, 23.764], [9.563, 0.625, 23.334], [5.571, 0.631, 21.752], [1.724, 2.371, 22.239], [1.59, 5.658, 20.017], [5.6, 9.372, 23.698], [3.358, 9.995, 17.526], [6.976, 5.874, 22.236], [8.069, 5.411, 13.778], [8.092, 4.124, 21.957], [6.884, 6.342, 12.312], [3.162, 5.874, 23.762], [5.667, 4.591, 16.08], [6.979, 9.376, 22.235], [9.334, 6.811, 19.061], [9.249, 9.841, 19.277], [4.682, 1.08, 17.01], [7.028, 2.249, 20.058], [4.309, 7.619, 23.326], [1.724, 5.868, 22.239], [8.413, 9.375, 23.763], [8.538, 3.479, 16.962], [0.35, 5.876, 23.71], [6.976, 2.375, 22.241], [6.774, 7.813, 17.967], [8.024, 8.622, 10.919], [6.641, 9.371, 20.148], [3.538, 1.811, 18.418], [6.666, 5.924, 20.06], [1.616, 9.546, 20.02], [4.393, 4.228, 19.367], [9.171, 3.693, 18.856], [8.412, 2.374, 23.77], [5.6, 5.873, 23.703], [0.352, 2.371, 23.713], [2.84, 4.12, 21.954], [9.604, 9.703, 15.992], [7.653, 1.77, 13.543], [6.299, 0.289, 17.787], [1.039, 7.884, 15.058], [8.215, 3.998, 12.299], [4.14, 4.904, 14.491], [5.948, 8.717, 12.938], [7.371, 5.205, 17.491], [4.402, 2.863, 15.765], [10.371, 8.211, 16.347], [8.138, 6.769, 17.804], [7.681, 3.695, 14.992], [5.598, 9.63, 14.541], [8.822, 7.459, 13.537], [8.574, 0.565, 11.706], [10.151, 4.447, 16.227], [3.196, 7.993, 16.753], [1.902, 3.703, 15.25], [1.97, 5.988, 16.747], [7.508, 8.002, 12.439], [4.846, 6.641, 13.407], [0.167, 0.495, 12.552]]}, "structure_after_r2SCAN": {"cell_angstrom": [10.5, 10.5, 29.0], "elements": "Si Si O O O O O Si O O Si O O O Si O O O Si O O Si Si O O O O Si O O O O Si O Si O Si O Si O O O O O Si O Si Si Si O O Si Si O O O O O O Si O O O O O Si O Si Si O Si O O O O Hf O Hf Hf Hf O O O O O O Hf Hf Hf O O O Hf Hf Hf O O O O O Hf O O O O Hf Hf O O Hf O Hf O O O Hf Hf O O O Hf Hf O O Hf O Hf Hf O Hf O Hf O O O O O O O O O O O O O Y O O O O O O O Ge Ge O Ge O O O Y O O Ge Y Y", "tags": "0001110101000000110010010001101100011110110111111000000001011011000101102221221221121121121221121121222211112222121212121211112221221111111122221111111111111111111111", "positions_angstrom": [[7.484, 8.54, 6.194], [7.099, 0.85, 6.183], [1.597, 6.34, 5.852], [6.83, 10.364, 14.453], [4.251, 6.572, 10.862], [5.592, 1.784, 12.497], [4.735, 9.194, 8.861], [9.496, 0.421, 16.044], [6.748, 2.186, 5.316], [1.057, 0.789, 10.702], [2.865, 2.581, 6.319], [6.34, 3.605, 7.427], [8.898, 7.745, 6.241], [1.711, 3.65, 5.882], [1.023, 4.974, 6.493], [5.766, 0.5, 7.082], [2.438, 7.164, 12.544], [10.196, 2.79, 11.462], [5.43, 6.338, 5.958], [4.28, 2.982, 5.679], [4.788, 4.214, 11.794], [6.027, 9.98, 8.333], [9.657, 0.68, 8.013], [10.226, 5.325, 12.699], [5.428, 6.012, 7.573], [2.886, 7.628, 7.809], [1.308, 4.886, 8.095], [0.747, 4.281, 16.05], [9.825, 4.994, 10.098], [9.919, 5.189, 6.302], [6.774, 0.147, 9.616], [0.456, 7.946, 17.464], [6.574, 5.019, 8.21], [10.076, 2.051, 8.807], [5.82, 3.424, 5.886], [1.656, 3.278, 9.992], [4.381, 2.589, 11.93], [3.047, 2.567, 12.901], [2.708, 7.19, 10.949], [6.456, 7.503, 5.528], [3.971, 2.153, 10.412], [1.509, 6.319, 10.317], [7.07, 8.876, 7.742], [0.184, 8.898, 12.076], [4.879, 5.101, 10.451], [6.354, 5.008, 9.798], [9.596, 4.304, 11.592], [2.979, 3.342, 14.334], [8.142, 10.095, 10.335], [3.097, 2.569, 7.919], [2.08, 8.963, 5.723], [1.762, 10.338, 6.553], [2.645, 7.499, 6.204], [8.332, 1.097, 7.203], [2.472, 10.2, 7.997], [7.482, 9.965, 5.382], [10.321, 6.966, 8.252], [2.675, 8.626, 10.239], [4.007, 6.961, 5.515], [0.479, 5.768, 9.205], [4.086, 0.175, 14.739], [2.395, 1.121, 5.798], [9.294, 10.098, 9.171], [3.838, 4.553, 9.362], [0.201, 0.15, 6.882], [9.241, 6.435, 7.131], [7.943, 5.784, 7.822], [0.509, 2.161, 10.159], [3.154, 8.936, 8.731], [8.276, 1.121, 16.921], [3.134, 3.104, 9.402], [5.884, 4.93, 5.23], [5.11, 3.799, 21.353], [5.112, 7.299, 21.347], [7.637, 0.306, 21.548], [5.243, 7.361, 19.218], [7.634, 7.304, 21.544], [3.853, 0.299, 22.931], [1.606, 0.353, 18.456], [9.103, 3.802, 22.943], [2.383, 7.296, 21.538], [9.551, 1.062, 14.525], [4.129, 5.493, 16.783], [-0.138, 0.312, 21.349], [6.215, 5.794, 14.713], [1.145, 3.673, 17.527], [3.854, 3.797, 22.936], [2.602, 5.235, 18.159], [10.026, 8.043, 19.304], [5.143, 2.051, 23.31], [5.839, 2.789, 17.184], [-0.141, 3.799, 21.36], [9.103, 7.302, 22.932], [0.359, 7.28, 12.981], [5.674, 3.691, 19.117], [2.704, 2.045, 23.365], [0.923, 1.969, 19.661], [4.435, 8.06, 14.907], [-0.105, 9.054, 23.294], [3.366, 7.157, 18.517], [1.271, 9.05, 21.826], [-0.139, 7.298, 21.349], [2.387, 0.302, 21.54], [2.704, 9.047, 23.352], [8.689, 6.648, 15.892], [7.101, 0.109, 18.823], [0.034, 3.661, 19.295], [0.34, 0.622, 16.918], [7.953, 5.557, 23.364], [9.106, 0.303, 22.934], [5.114, 0.309, 21.351], [1.267, 2.049, 21.839], [1.133, 5.408, 19.618], [5.142, 9.05, 23.298], [2.84, 9.812, 17.074], [6.519, 5.552, 21.836], [7.906, 5.33, 13.838], [7.634, 3.802, 21.556], [6.743, 6.232, 12.271], [2.704, 5.552, 23.362], [5.267, 4.315, 15.804], [6.522, 9.054, 21.835], [8.918, 6.458, 18.649], [8.782, 9.457, 18.936], [4.229, 0.883, 16.705], [6.558, 1.934, 19.666], [3.852, 7.297, 22.926], [1.267, 5.546, 21.838], [7.956, 9.053, 23.362], [8.064, 3.12, 16.724], [-0.107, 5.554, 23.31], [6.519, 2.053, 21.841], [6.371, 7.486, 17.568], [7.891, 8.54, 10.792], [6.194, 9.06, 19.734], [3.194, 1.477, 18.249], [6.177, 5.602, 19.667], [1.181, 9.201, 19.651], [3.79, 4.003, 19.012], [8.783, 3.414, 18.526], [7.955, 2.052, 23.37], [5.143, 5.551, 23.303], [-0.105, 2.049, 23.313], [2.383, 3.798, 21.554], [9.083, 9.361, 15.857], [7.472, 1.612, 13.4], [5.784, -0.044, 17.422], [0.736, 7.877, 14.821], [8.162, 3.986, 12.299], [3.779, 4.747, 14.214], [5.782, 8.611, 12.778], [6.953, 4.851, 17.184], [3.882, 2.691, 15.524], [9.955, 7.896, 16.048], [7.708, 6.423, 17.422], [7.238, 3.462, 14.79], [5.32, 9.541, 14.339], [8.704, 7.394, 13.348], [8.536, 0.463, 11.655], [9.647, 4.122, 15.809], [2.759, 7.829, 16.381], [1.439, 3.474, 14.796], [1.487, 5.72, 16.266], [7.345, 7.892, 12.3], [4.679, 6.54, 13.322], [0.109, 0.415, 12.551]]}, "run_times": ["melt and quench of 2 cells with the learned potential PET-MAD, 64 runs (166 atoms): 2,985 to 5,822 s each on 4 vCPUs (AMD EPYC, Intel Xeon).", "r²SCAN relaxation, 128 runs (166 atoms): 103 to 894 s each on 16 vCPUs (AMD EPYC, Intel Xeon).", "HSE06 single point, 4 runs (166 atoms): 470 to 863 s each on 16 vCPUs (AMD EPYC, Intel Xeon)."]}